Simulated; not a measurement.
{"formula": "Mn(N2H5)2(SO4)2", "space_group": "P-1", "property": "lattice thermal conductivity", "of": {"temperature_K": 300}, "method": {"name": "the phonons' Boltzmann equation with three-phonon, four-phonon and isotope scattering but none by spins, and wave-like tunnelling between branches, on forces from r²SCAN+U+rVV10", "program": "The DFT code, phono3py 4.13 and FourPhonon 1.3, with our own scripts for the force constants", "known_error": "In our tests near 300 K, some in PBEsol, crystals that were too anharmonic for this method or had imaginary modes came out at 0.3 to 4 times the measured value."}, "notes": ["The forces are those of the antiferromagnetic state that was calculated, at 0 K. Heat that the spins carry is left out, and so is their scattering of phonons. That scattering would lower the lattice's part, above all where the spins are disordered. In our test at 300 K, MnF₂, MnO and MnTe, and NiO and Fe₂O₃ with a U, came out at 0.7 to 1.4 times their measured conductivities, but Cr₂O₃ at 3.4 times.", "An element's sites are numbered in the order in which the structure lists them.", "Wavevectors q are in the reciprocal axes of the conventional cell.", "The remaining notes are on the crystal's structure and ground state.", "In our tests on oxides of divalent Mn or Ni, the gap in r²SCAN with a U was mostly too narrow, by up to 1.8 eV.", "r²SCAN+U+rVV10 can choose the wrong magnetic order, or give one to a crystal that really has none."], "caution": "Some of these results are doubtful; see the notes after them.", "structure": {"cell": {"a": 5.406, "b": 5.767, "c": 7.332, "alpha": 93.44, "beta": 104.29, "gamma": 99.07}, "sites": [["Mn", "1a", 0, 0, 0], ["N", "2i", 0.0697, 0.8211, 0.2674], ["N", "2i", 0.2666, 0.6756, 0.2872], ["H", "2i", 0.0951, 0.287, 0.7215], ["H", "2i", 0.1279, 0.9349, 0.3884], ["H", "2i", 0.2206, 0.5496, 0.1739], ["H", "2i", 0.2888, 0.5969, 0.4129], ["H", "2i", 0.4387, 0.7856, 0.2888], ["S", "2i", 0.3605, 0.7431, 0.7788], ["O", "2i", 0.1639, 0.7183, 0.8909], ["O", "2i", 0.3077, 0.5275, 0.6446], ["O", "2i", 0.3393, 0.9518, 0.6721], ["O", "2i", 0.3766, 0.2353, 0.0919]], "relaxed_in": "r²SCAN+U+rVV10 (U = 1.7 eV on Mn)", "starting_structure": "a measured one from the Crystallography Open Database"}, "values": {"conductivity_W_per_m_K": null}, "ground_state": {"method": "r²SCAN+U+rVV10", "program": "dft", "energy_above_hull_meV_per_atom": 91, "magnetic_order": "antiferromagnetic"}, "notes_on_the_results": {"notes": ["The conductivity isn't settled, since the calculation gives its phonons a mean width of 12.4% of their frequencies, which is too wide for the method, whose limit is 8%. That width may be the method's error, since the crystal has stiff bonds, with phonons up to 3457 cm⁻¹, and where such bonds swing, as in a molecular ion, this method can overstate four-phonon scattering. Without four-phonon scattering, whose calculated rates are unsure once they are so high, the mean width would be 4.0%. The fitted force constants give no imaginary phonon.", "Much of the heat would pass by tunnelling between modes, which this method overestimates in a crystal of weakly bound layers, chains or molecules. The solution itself came to 1.73 W/(m K), as a mean over directions. That and the figures below may be far off, and count as no values. In our tests, crystals that were too anharmonic mostly came out at 0.4 to 0.9 times their measured conductivities, but CuI at 4 times. The force constants were fitted to the forces in 70 randomly displaced supercells, with Born charges found by perturbation theory with PBEsol+U, on the crystal as relaxed in that, with a U of 3.9 eV on Mn.", "By direction, the solution came to 2.02 W/(m K) along a, 1.48 along b and 1.61 along c, and its principal values are 1.39, 1.68 and 2.13. The lowest lies 29° from b. The lowest isn't settled, since much of it is tunnelling between modes, which this method overestimates across weakly bound layers or chains. The middle principal value, 1.68, may be too high, since 53% of it is tunnelling between modes, which this method overestimates across weakly bound chains or molecules.", "The heat capacity is 2.16 MJ/(m³ K). In displacements as large as classical thermal motion's, the cubic forces are 14% of the harmonic ones. The strongest bonds set that figure, which says little of a loosely held atom. Over all the modes, most of which carry little heat, the phonons' widths are on average 12.4% of their frequencies, and would be 4.0% without four-phonon scattering. Four-phonon collisions make 30% of the scattering of those that carry the heat.", "Half of the heat is carried by phonons below 53 cm⁻¹, and nine tenths below 118, in a spectrum that reaches 3457 and whose widest gap runs from 1679 to 3077. Half is carried by free paths of over 11 nm, in modes that hold 0.62% of the heat capacity. Half is carried by phonons that are faster than 2.8 km/s, and half by those that live longer than 3.5 ps. These medians follow whichever modes still carry the heat, so more scattering can raise them.", "By frequency, in steps of 25 cm⁻¹ from zero, the shares of the heat are 8, 34, 37, 9, 3, 2, 1, 1 and 1%, with 4% above 225. By branch, counted from the lowest at each wavevector, the first 6 carry 32, 30, 23, 2, 1 and 1%, and the other 69 together 11%.", "These are the 8 modes with the largest shares of the heat on this mesh of 245 wavevectors, each with its number of equivalent wavevectors, its frequency, speed and lifetime, and their joint share: branch 3 at q = (1/7, 0, 0), ×2, 57 cm⁻¹, 5.7 km/s, 5.5 ps, 5.1%; branch 1 at q = (1/7, 0, 0), ×2, 26 cm⁻¹, 2.8 km/s, 21 ps, 4.6%; branch 3 at q = (0, 1/7, 0), ×2, 41 cm⁻¹, 5.1 km/s, 5.4 ps, 3.6%; branch 3 at q = (0, 0, 1/5), ×2, 51 cm⁻¹, 4.9 km/s, 4.7 ps, 3.3%; branch 1 at q = (0, 0, 1/5), ×2, 18 cm⁻¹, 2.4 km/s, 18 ps, 3.0%; branch 3 at q = (1/7, 0, −1/5), ×2, 62 cm⁻¹, 5.0 km/s, 3.8 ps, 2.8%; branch 2 at q = (1/7, 0, 0), ×2, 36 cm⁻¹, 3.9 km/s, 5.5 ps, 2.4%; branch 2 at q = (0, 0, 1/5), ×2, 23 cm⁻¹, 2.2 km/s, 17 ps, 2.4%. The modes nearest Γ also stand for the longer waves that the mesh misses, so their shares, and those of the lowest frequencies, depend on the mesh. The four-phonon rates are sampled at random, so the lifetime and share of a mode that is scattered mostly that way can be far off.", "It would be 36% higher without four-phonon scattering, the same with one isotope of each element, and the same by relaxation times. Tunnelling between modes gives 43% of it, or 0.74 W/(m K), which is left out of the shares of the heat above. Our own correction for the longest sound waves, which phono3py's mesh samples poorly, gives 12% of the conductivity. In grains of 100 nm, whose walls scatter every phonon, it is 1.58 W/(m K), or 91% as much. That includes 0.74 W/(m K) of tunnelling, which was calculated again with the walls' scattering added to the modes' widths. Of the heat in those grains, tunnelling aside, half is carried below 56 cm⁻¹ and nine tenths below 135, and the lowest three branches carry 82%. Tunnelling isn't calculated again for the mean values without four-phonon scattering and with one isotope of each element, but is held at 0.74 W/(m K).", "By the fitted force constants, the lowest optical mode at Γ is 75 cm⁻¹, with 61% of its kinetic energy on O (23% on O4 and 17% on O1), 21% on S and 14% on N; and the lowest mode of the waves that double the cell, at q = (0, 0, 1/2), is 35 cm⁻¹, moving the atoms mostly along b, with 43% of its kinetic energy on O (15% on O4 and 13% on O1), 22% on Mn, 21% on S and 12% on N. Under 40 cm⁻¹ the fit can be off by tens of cm⁻¹, and can hide a weak instability. A mode can be low because its atoms are heavy, so these shares needn't show which atom is held most loosely.", "At 300 K its phonons are strongly damped. Heat then also shifts their frequencies, which is left out, and can change the value by a third or more. The widths and the four-phonon share may be too high, and the conductivity too low, since the crystal has stiff bonds, with phonons up to 3457 cm⁻¹, and where such bonds swing, as in a molecular ion, this method can overstate four-phonon scattering. Hydrogen's zero-point motion is large, and its effect on the force constants is left out. In our test, r²SCAN gave LiH 1.5 times its measured conductivity, and NaH 3 times a pressed pellet's.", "A separate calculation of its harmonic spectrum, by frozen waves, found no imaginary mode at its own wavevectors."]}, "run_times": {"this_property": ["Drawing of randomly displaced supercells: 11 s on 4 vCPUs (AMD EPYC).", "r²SCAN+U+rVV10 single point, 74 runs (spin-polarised): from 18 s (150 atoms, 4 k-points) to 93 s (200 atoms, 4 k-points) on 16 vCPUs, summing to 50 min.", "PBEsol+U single point (50 atoms, 24 k-points, spin-polarised): 7 s on 16 vCPUs (AMD EPYC).", "PBEsol+U relaxation, 2 runs (50 atoms, spin-polarised): 26 s (96 k-points, 2 steps) and 30 s (24 k-points, 11 steps) on 16 vCPUs (AMD EPYC).", "PBEsol+U single point with band energies, 3 runs (50 atoms, 96 k-points, spin-polarised): from 30 s (bands at 15 k-points) to 62 s (bands at 117 k-points) on 16 vCPUs (AMD EPYC), summing to 2.0 min.", "PBEsol+U DFPT permittivity and Born charges with their ground state (50 atoms, 24 k-points, further k-points of its own for the field's response, spin-polarised): 68 s on 16 vCPUs (AMD EPYC).", "phono3py and FourPhonon, phonon Boltzmann transport with three-phonon scattering and randomly sampled four-phonon processes, after a fit of force constants to given forces (25 atoms, 245 three-phonon q-points): 23 min on 16 vCPUs (AMD EPYC).", "Together these used 21 vCPU-hours."]}}